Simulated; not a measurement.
{"formula": "CaV2O4", "space_group": "P2_1/m", "property": "band gap and magnetic moments under pressure", "method": {"name": "r²SCAN+U (U = 1 eV on V), from cells of slightly less and more volume with the shape and atoms relaxed, at 0 K", "program": "dft", "known_error": "In our tests of r²SCAN on nine mostly stiff crystals without moments, the gap's dE/d ln V was on average 1.0 eV from the measured one and its dE/dP 7 meV per GPa, though a soft crystal's error per GPa can be many times that, and those tests say nothing of a magnet's slopes."}, "notes": ["The remaining notes are on the crystal's structure and ground state.", "In our tests on oxides, the gap in r²SCAN with a U missed measured ones by 0.5 eV on average, and was about as often too wide as too narrow.", "r²SCAN+U can choose the wrong magnetic order, or give one to a crystal that really has none."], "caution": "The crystal's structure or ground state is in some doubt; see the notes after the results.", "values": {"gap_slope_with_pressure_meV_per_GPa": -9.3, "gap_slope_with_log_volume_eV": 1.23, "least_direct_gap_slope_with_log_volume_eV": 1.74, "log_moment_slope_with_log_volume": 0.27, "hydrostatic_bulk_modulus_GPa": 132}, "structure": {"cell": {"a": 5.117, "b": 11.111, "c": 5.898, "beta": 90.62}, "sites": [["Ca", "2e", 0.1586, 0.25, 0.2589], ["Ca", "2e", 0.5309, 0.25, 0.762], ["V", "2a", 0, 0, 0], ["V", "2c", 0, 0, 0.5], ["V", "4f", 0.4886, 0.5103, 0.7502], ["O", "4f", 0.1557, 0.5995, 0.749], ["O", "4f", 0.18, 0.588, 0.2505], ["O", "4f", 0.3372, 0.104, 0.5133], ["O", "4f", 0.3372, 0.1048, 0.0053]], "relaxed_in": "r²SCAN+U (U = 1 eV on V)", "starting_structure": "a calculated one from the Materials Project"}, "ground_state": {"method": "r²SCAN+U", "program": "dft", "energy_above_hull_meV_per_atom": 23, "band_gap_eV": 1.29, "magnetic_order": "antiferromagnetic"}, "notes_on_the_results": {"notes": ["With 2% less and more volume (steps of 0.02 in ln V), and the shape and atoms relaxed, in the same magnetic order, the pressure changes by +2.75 and −2.54 GPa, which is a bulk modulus of 132 GPa. Each 1% of volume changes a by 0.34%, b by 0.34% and c by 0.32%, and the angles too.", "The r²SCAN+U gap changes by −26 meV when squeezed and by +23 meV when stretched, so dE/d ln V is 1.23 eV and dE/dP is −9.3 meV per GPa.", "The least direct gap changes by −36 meV when squeezed and by +33 meV when stretched, so its dE/d ln V is 1.74 eV and its dE/dP is −13.1 meV per GPa.", "The integral of the spin density's size, which is 0.56 μB per atom, changes by −0.56% when squeezed and by +0.53% when stretched, so d ln m/d ln V is 0.27.", "The remaining notes are on the crystal's structure and ground state.", "The crystal's relaxation began in space group P2_1 with 28 atoms in the primitive cell, and ended within 0.03 Å of the higher symmetry of space group P2_1/m.", "The crystal lies 23 meV per atom above another structure of this formula, one from the Materials Project in space group P2_1/c."]}, "run_times": {"this_property": ["r²SCAN+U relaxation in a fixed cell, 7 runs (56 atoms, 60 k-points, spin-polarised): from 64 s (1 step) to 4.1 min (5 steps) on 16 vCPUs (AMD EPYC), summing to 17 min.", "r²SCAN+U single point with band energies, 3 runs (56 atoms, 60 k-points, bands at 34 k-points, spin-polarised): 1.7 to 3.0 min each on 16 vCPUs (AMD EPYC), summing to 6.9 min.", "Together these used 6.5 vCPU-hours."]}}